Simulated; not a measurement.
{"formula": "KTl2NdI6", "space_group": "R3", "property": "effective masses", "method": {"name": "r²SCAN+rVV10 without spin–orbit coupling or phonons, as the bare bands' conductivity masses, averaged over each edge's carriers at 300 K", "program": "Our DFT code and BoltzTraP2 26.3.1"}, "notes": ["A carrier's mass is the harmonic mean over directions.", "The distance to the next band is the least at one k-point, among the states within 0.1 eV of the edge.", "Spin–orbit coupling on its heavy atoms can change the masses markedly.", "Real 4f levels, which are left out, can lie within the gap, and then take the place of a band edge.", "Coordinates of k are in the reciprocal axes of the conventional cell.", "The remaining notes are on the crystal's structure and ground state.", "Nd is calculated as trivalent, with its 4f electrons held in the core, so their moment and levels are left out. Its PAW file is pslibrary's, regenerated with an added f projector that was set by agreement with VASP.", "The gap in r²SCAN+rVV10 is usually too narrow, but the 4f levels that are left out, above all Pr's and Tb's, can really lie inside a wide gap, and make the real one narrower still.", "With spin–orbit coupling a gap in r²SCAN+rVV10 is usually too narrow, so it needn't be nearer the real one than the gap without.", "The ground state's values with spin–orbit coupling are our DFT code's without it, plus the changes that VASP finds in r²SCAN, since our DFT code can't add it with our PAW files that hold 4f electrons in the core."], "caution": "Some of these results are doubtful; see the notes after them.", "structure": {"cell": {"a": 8.646, "c": 21.439}, "sites": [["K", "3a", 0, 0, 0], ["Tl", "3a", 0, 0, 0.2027], ["Tl", "3a", 0, 0, 0.7193], ["Nd", "3a", 0, 0, 0.512], ["I", "9b", 0.0018, 0.7166, 0.6027], ["I", "9b", 0.0577, 0.3439, 0.1002]], "relaxed_in": "r²SCAN+rVV10", "starting_structure": "a calculated one from the Alexandria database"}, "values": {"electron_mass_mₑ": 3.1, "electron_masses_by_direction_mₑ": {"in the ab plane": 4.2, "along c": 2.0}, "electron_density_of_states_mass_mₑ": 5.3, "effective_density_of_conduction_states_at_300_K_per_cm3": 3.1e+20, "conduction_bottom_at": "zone-boundary point k = (0.5, 0, 0.5)", "distance_to_the_next_conduction_band_eV": 0.0, "hole_mass_mₑ": 1.4, "hole_masses_by_direction_mₑ": {"in the ab plane": 1.2, "along c": 2.5}, "hole_density_of_states_mass_mₑ": 1.3, "effective_density_of_valence_states_at_300_K_per_cm3": 3.7e+19, "valence_top_at": "Γ", "distance_to_the_next_valence_band_eV": 0.18}, "ground_state": {"method": "r²SCAN+rVV10", "program": "our DFT code", "energy_above_hull_meV_per_atom": 66, "magnetic_order_without_4f_moments": "none"}, "notes_on_the_results": {"notes": ["The remaining notes are on the crystal's structure and ground state.", "The ground state's band edges weren't searched for again with spin–orbit coupling, so its gap with that may be too wide."], "on_the_method": {"known_error": "We have no test on bands as narrow as its electrons', whose masses depend strongly on the functional, and whose real carriers often hop as small polarons."}}, "run_times": {"this_property": ["Our DFT code, r²SCAN+rVV10 single point with band energies (10 atoms, 3×3×3 k-mesh, bands at 23 k-points): 46 s on 4 vCPUs (Intel Xeon).", "Our DFT code, r²SCAN+rVV10 single point with band energies, 4 runs (10 atoms, 3×3×3 k-mesh): from 36 s (bands at 320 k-points) to 58 s (bands at 180 k-points) on 16 vCPUs (Intel Xeon), summing to 3.1 min.", "BoltzTraP2, band interpolation and Boltzmann transport (10 atoms, 5 bands, 340 irreducible k-points): 5 s on 4 vCPUs (AMD EPYC).", "Together these used 53 vCPU-minutes."]}}